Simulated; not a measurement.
{"formula": "PbTiO3", "space_group": "P4mm", "property": "surface energy and band edges", "of": {"face": "(1 0 0)", "termination": "half a plane of PbO, with TiO2 at 1.92 Å beneath it as cut"}, "method": {"name": "r²SCAN on a slab, with HSE06 for the band edges that are marked so", "program": "dft", "known_error": "In our tests on ten faces, ionisation energies were on average 0.4 eV off in HSE06 and 0.8 in r²SCAN, and up to 1.1 and 1.7 too low (MgO), and seven faces' affinities 0.3 and 0.4 eV off on average, and up to 0.9 and 1.2; the surface energy is untested."}, "notes": ["The cut leaves half of one plane on each side, and a face that ends in a whole plane can have very different values.", "The cut breaks 17.4 Pb–O (2.48 to 2.81 Å) and 5.8 Ti–O (1.98 Å) bonds per nm², for the two new faces together.", "The slab is bare and stoichiometric. A learned potential (PET-OMat) chose its cut and starting positions, from which r²SCAN relaxed it, with its middle held. A reconstruction may have been missed.", "The values leave out spin–orbit coupling.", "The remaining notes are on the crystal's structure and ground state.", "The gap in r²SCAN is typically 20 to 30% too narrow, by our tests."], "caution": "The crystal's structure or ground state is in some doubt; see the notes after the results.", "values": {"surface_energy_J_per_m2": 0.82, "ionisation_energy_eV": 5.18, "electron_affinity_eV": 3.03, "ionisation_energy_hse06_eV": 5.53, "electron_affinity_hse06_eV": 2.47, "gap_at_face_eV": 2.15, "tensile_surface_stress_averaged_over_directions_N_per_m": 1.9, "outer_atoms_move_out_from_slab_middle_A": {"Pb": -0.11, "O": -0.15}}, "measured": ["Measured on PbTiO3 (P4mm): ionisation energy 6.9 eV (valence band maximum relative to vacuum)."], "structure": {"cell": {"a": 3.842, "c": 4.486}, "sites": [["Pb", "1a", 0, 0, 0], ["Ti", "1b", 0.5, 0.5, 0.4515], ["O", "1b", 0.5, 0.5, 0.8396], ["O", "2c", 0.5, 0, 0.3486]], "relaxed_in": "r²SCAN", "starting_structure": "a measured one from the Crystallography Open Database", "slab": {"atoms": 60, "thickness_A": 23.1, "surface_cell": {"a": 3.84, "b": 8.97, "gamma": 90.0}}}, "ground_state": {"method": "r²SCAN", "program": "dft", "energy_above_hull_meV_per_atom": 0, "magnetic_order": "none"}, "notes_on_the_results": {"notes": ["Another cut of this face gives 0.83 J/m², as the mean of its two sides.", "The remaining notes are on the crystal's structure and ground state.", "Its cell's c ends 8% longer than in the measured structure from which it began, which is beyond the usual error."]}, "run_times": {"this_property": ["The learned potential PET-OMat, first guess at the structure, which DFT may not use (5 atoms): 9 s on 4 vCPUs (AMD EPYC).", "The learned potential PET-OMat, screening and relaxations of candidate slabs, 4 runs (at most 128 atoms): from 48 s (1 face) to 4.7 min (12 faces) on 16 vCPUs (AMD EPYC), summing to 8.3 min.", "r²SCAN single point, 11 runs: from 22 s (30 atoms, 30 k-points, cell with vacuum) to 13 min (90 atoms, 60 k-points, cell with vacuum) on 16 vCPUs, summing to 31 min.", "r²SCAN single point, 10 runs: from 6 s (5 atoms, 210 k-points) to 2.7 min (40 atoms, 8 k-points, cell with vacuum) on 4 vCPUs, summing to 7.0 min.", "r²SCAN relaxation in a fixed cell, 6 runs (cell with vacuum): from 98 s (20 atoms, 20 k-points, 8 steps) to 4.6 min (60 atoms, 10 k-points, 6 steps) on 16 vCPUs, summing to 20 min.", "r²SCAN single point with band energies, 3 runs (cell with vacuum): from 82 s (30 atoms, 30 k-points, bands at 39 k-points) to 3.7 min (60 atoms, 18 k-points, bands at 26 k-points) on 16 vCPUs, summing to 7.6 min.", "r²SCAN single point with band energies, 2 runs (5 atoms, bands at 1 k-point): 2 s (108 k-points) and 6 s (180 k-points) on 4 vCPUs (AMD EPYC).", "HSE06 single point with band energies (5 atoms, 180 k-points, bands at 2 k-points): 11 s on 16 vCPUs (AMD EPYC).", "HSE06 single point, 3 runs (cell with vacuum): from 84 s (20 atoms, 12 k-points) to 12 min (40 atoms, 8 k-points) on 16 vCPUs, summing to 17 min.", "Together these used 23 vCPU-hours.", "These runs were for 5 cuts of its faces together."]}}